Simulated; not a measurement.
{"formula": "AgCuInGaTe4", "space_group": "I-4", "property": "Pockels effect", "method": {"name": "r²SCAN perturbation theory for χ⁽²⁾, the Raman tensors and the Born charges, and r²SCAN+rVV10 finite displacements for the vibrations at Γ, in a clamped cell at 0 K and at low optical frequency", "program": "The DFT code, with our own scripts for combining those by Veithen, Gonze and Ghosez's formula", "known_error": "The error of these figures isn't known, since our tests against measurement counted no such run."}, "notes": ["Copper's filled 3d levels lie too high in r²SCAN, which often makes the gap far too narrow, so the electrons' response may be several times too large.", "The values leave out spin–orbit coupling.", "The remaining notes are on the crystal's structure and ground state.", "r²SCAN+rVV10 puts Cu's and Ag's filled d levels too high, so such a compound's gap is typically 0.6 to 1.1 eV too narrow, and can close.", "With spin–orbit coupling a gap in r²SCAN+rVV10 is usually too narrow, so it needn't be nearer the real one than the gap without."], "caution": "Some of these results are doubtful; see the notes after them.", "structure": {"cell": {"a": 6.256, "c": 12.25}, "sites": [["Ag", "2a", 0, 0, 0], ["Cu", "2c", 0, 0.5, 0.25], ["In", "2d", 0, 0.5, 0.75], ["Ga", "2b", 0, 0, 0.5], ["Te", "8g", 0.2241, 0.2581, 0.3744]], "relaxed_in": "r²SCAN+rVV10", "starting_structure": "a calculated one from the Materials Project"}, "values": {"largest_r_pm_per_V": null, "largest_n3r_pm_per_V": null, "largest_n3r_over_the_permittivity_along_the_field_pm_per_V": null}, "ground_state": {"method": "r²SCAN+rVV10", "program": "dft", "energy_above_hull_meV_per_atom": 5, "magnetic_order": "none"}, "notes_on_the_results": {"notes": ["This run failed a check, so its figures are only in these notes, as calculated, and aren't given as values. In r²SCAN+rVV10 the least direct gap is only 0.58 eV, under our limit of 0.7 eV, below which a response of third order depends strongly on the gap, and may not be converged.", "The electrons' response keeps r²SCAN's own gap, which is about 0.6 eV on its k-mesh, though a mesh can miss the band edges. The cell is clamped, as above its acoustic resonances, so the part that a piezoelectric strain adds is left out.", "r in pm/V, with its electrons' and its ions' parts in brackets, and x, y and z along a, b and c: r₄₁ = +7.35 (+6.98, +0.36), r₆₃ = +7.17 (+6.92, +0.25), r₅₁ = −2.04 (−2.12, +0.08), r₁₃ = −1.96 (−2.10, +0.14), and symmetry gives the rest.", "The largest coefficient for any polarisation of the light and direction of the field is 8.73 pm/V, for light polarised at θ = 54° from z and φ = −37° from x, and a field at θ = 56° from z and φ = −37° from x. The clamped permittivity along that field is 13.0.", "Of that coefficient, taken as positive, the electrons give +8.40 pm/V and the ions +0.33. The ions' largest parts come from the vibrations at 122 cm⁻¹ (+0.16 pm/V, with its kinetic energy 48% on Ag, 24% on Te and 18% on Cu), 173 cm⁻¹ (−0.14 pm/V, with 59% on Te, 24% on Cu and 17% on In) and 157 cm⁻¹ (+0.13 pm/V, with 40% on Cu, 31% on In and 28% on Te).", "The electrons' refractive index n at low frequency is 3.302 for light polarised across c and 3.288 along it. A field E changes the refractive index n by −n³rE/2.", "The product n³r reaches 313 pm/V, for about the same light and field as r.", "The ratio of n³r to the clamped permittivity along the field reaches 24.1 pm/V, for about the same light and field as r."]}, "run_times": {"this_property": ["r²SCAN DFPT Raman tensors and χ⁽²⁾ with their ground state (8 atoms, 4×4×4 k-mesh, 7×7×7 k-mesh for the density and further k-points of its own for the field's response): 38 min on 16 vCPUs (AMD EPYC).", "r²SCAN+rVV10 finite-difference Γ-point phonons with their ground state (8 atoms, 144 k-points): 1.9 min on 16 vCPUs (AMD EPYC).", "r²SCAN DFPT permittivity and Born charges with their ground state (8 atoms, 144 k-points, further k-points of its own for the field's response): 2.1 min on 16 vCPUs (AMD EPYC).", "Together these used 11 vCPU-hours."]}}